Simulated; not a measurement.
{"formula": "Ba3Np2O7", "space_group": "I4/mmm", "property": "effective masses", "method": {"name": "r²SCAN without spin–orbit coupling or phonons, as the bare bands' conductivity masses, averaged over each edge's carriers at 300 K", "program": "The DFT code and BoltzTraP2 26.3.1"}, "notes": ["A carrier's mass is the harmonic mean over directions.", "The distance to the next band is the least at one k-point, among the states within 0.1 eV of the edge.", "The masses are averaged over magnetic domains.", "The moments are held in their order, which a real crystal may have lost at 300 K. Another order, even of nearly the same energy, can halve or double a heavy mass.", "In reality an actinide's 5f bands are much changed by spin–orbit coupling and by correlation, which are left out, so the figures for any edge that is made of them are only a rough guide.", "The remaining notes are on the crystal's structure and ground state.", "A partly filled 5f shell has several states in r²SCAN, and a calculation can end in one that is up to 0.1 eV per atom above the lowest, with another gap and another ranking of the magnetic orders.", "The ground state's moments on neptunium are the spins alone, without the orbital moments that spin–orbit coupling brings. The real moments on neptunium, and their order, may be quite different, or they may vanish.", "r²SCAN puts the filled 5f levels of neptunium too high and the empty ones too low, so the real gap may be much wider than r²SCAN's, as it was by 1.5 to 2 eV in our tests of three dioxides.", "With spin–orbit coupling a gap in r²SCAN is usually too narrow, so it needn't be nearer the real one than the gap without.", "r²SCAN can choose the wrong magnetic order, or give one to a crystal that really has none."], "caution": "Some of these results are doubtful; see the notes after them.", "values": {"electron_mass_mₑ": 2.3, "electron_masses_by_direction_mₑ": {"in the ab plane": 1.6, "along c": 13}, "electron_density_of_states_mass_mₑ": 2.8, "effective_density_of_conduction_states_at_300_K_per_cm3": 1.2e+20, "distance_to_the_next_conduction_band_of_its_spin_eV": 0.07, "hole_mass_mₑ": 3.9, "hole_masses_by_direction_mₑ": {"in the ab plane": 3.0, "along c": 11}, "hole_density_of_states_mass_mₑ": 5.3, "effective_density_of_valence_states_at_300_K_per_cm3": 3e+20, "distance_to_the_next_valence_band_of_its_spin_eV": 0.1}, "structure": {"cell": {"a": 4.441, "c": 22.263}, "sites": [["Ba", "2a", 0, 0, 0], ["Ba", "4e", 0, 0, 0.1871], ["Np", "4e", 0, 0, 0.4001], ["O", "2b", 0, 0, 0.5], ["O", "4e", 0, 0, 0.3002], ["O", "8g", 0, 0.5, 0.098]], "relaxed_in": "r²SCAN", "starting_structure": "a calculated one from the Alexandria database"}, "ground_state": {"method": "r²SCAN", "program": "dft", "energy_above_hull_meV_per_atom": 24, "magnetic_order": "antiferromagnetic", "kind_of_order_is_decided_in_this_method": false}, "notes_on_the_results": {"notes": ["The gap of these bands, 1.23 eV, is well under HSE06's, 2.96, so their edges may be other states than the real ones, or have other shapes.", "The magnetic cell is twice as large as the crystal's primitive cell. That folds the bands, so the next band can be the same one, brought from another wavevector.", "The remaining notes are on the crystal's structure and ground state.", "The magnetic order is undecided, since the states that were compared may fill their orbitals differently."], "on_the_method": {"known_error": "We have no test on magnets or on bands as narrow as its holes', whose masses depend strongly on the functional, and whose real carriers often hop as small polarons."}}, "run_times": {"this_property": ["r²SCAN single point with band energies, 5 runs (24 atoms, 120 k-points, spin-polarised): from 2.2 min (bands at 46 k-points) to 5.0 min (bands at 259 k-points) on 16 vCPUs, summing to 19 min.", "BoltzTraP2, band interpolation and Boltzmann transport (24 atoms, 30 bands, 549 irreducible k-points): 9 s on 4 vCPUs (AMD EPYC).", "Together these used 5.2 vCPU-hours."]}}